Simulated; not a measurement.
{"formula": "ScNi4Ag", "space_group": "F-43m", "property": "magnetic ground state among collinear orders", "method": {"name": "r²SCAN", "program": "dft", "known_error": "On metals of V to Ni other than oxides and halides in our tests, it told rightly whether a magnet has a net moment or is an antiferromagnet in 82 of 96, made strong magnets' net moments 14% too large on average, and gave moments to 13 of 22 that have no magnetic order. Its competing phases and elements may have used any of our builds. Put on one zero, their energies agreed within 0.13 meV per atom in nine of ten, but about one magnetic run in fifty ended in another state."}, "notes": ["The moments are spins alone, and a site's is that within a sphere whose radius is about 0.4 of its atom's shortest bond.", "Moments that are too large can reverse the polarisation's sign, as they do in iron.", "In our tests r²SCAN made most magnetic metals' net moments too large, a few by over half. A weak moment can be several times too large, and even a large one may not be real."], "caution": "Some of these results are doubtful; see the notes after them.", "values": {"magnetic_order": "ferromagnetic", "kind_of_order_is_decided_in_this_method": true, "net_moment_μB_per_formula_unit": 1.28, "magnetisation_T": 0.19, "site_moments_μB": {"Sc": -0.09, "Ni": 0.39}, "spin_polarisation_at_fermi_level_percent": -63, "list_of_orders": [{"order": "parallel spins", "energy_meV_per_magnetic_atom": 0}, {"order": "no moments", "energy_meV_per_magnetic_atom": 1.6}]}, "structure": {"cell": {"a": 6.771}, "sites": [["Sc", "4a", 0, 0, 0], ["Ni", "16e", 0.6247, 0.6247, 0.6247], ["Ag", "4c", 0.25, 0.25, 0.25]], "relaxed_in": "r²SCAN", "starting_structure": "a calculated one from the Open Quantum Materials Database"}, "ground_state": {"method": "r²SCAN", "program": "dft", "energy_above_hull_meV_per_atom": 1}, "notes_on_the_results": {"notes": ["By their coarse meshes of k-points, the list's energies can be several meV off.", "The polarisation is averaged over about 0.1 eV, and is negative since it favours the minority spin.", "DFT often gives a metal weak moments that the real one lacks, so this one's may not be real.", "This is the lowest state found from nine collinear starts. The list's distances and energies, per Ni, are from rougher runs with fewer k-points, on the structure relaxed from parallel spins. With the full k-points, and relaxed only where that promised a gain, the best other state lies 6.4 meV per Ni higher."]}}